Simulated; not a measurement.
{"formula": "CsSrAsCl6", "space_group": "P312", "property": "spin–orbit splittings at the band edges", "method": {"name": "r²SCAN with spin–orbit coupling", "program": "dft", "known_error": "In our tests on 11 semiconductors with no atom heavier than tellurium, r²SCAN's split-off energies were typically 5% under the measured ones (in Carrier and Wei, arXiv:cond-mat/0403409), while its gaps are usually too narrow, and its spin splittings have had only one test against measurement (Sakano et al., arXiv:1205.3005)."}, "notes": ["The bands, and so the gap, were made self-consistent with spin–orbit coupling, with no atom moved.", "Coordinates of k are in the reciprocal axes of the conventional cell.", "The remaining notes are on the crystal's structure and ground state.", "The gap of a halide in r²SCAN+rVV10 is typically 25 to 35% too narrow, by our tests."], "values": {"r²SCAN_gap_without_the_coupling_eV": 3.91, "r²SCAN_gap_with_the_coupling_eV": 3.81, "valence_top_at": "A", "conduction_bottom_at": "near k = (0.33, 0.33, 0.29)", "valence_spin_splitting_meV": 0, "valence_spin_splitting_coefficient_α_eV_Å": "under 0.05", "conduction_spin_splitting_meV": 170}, "structure": {"cell": {"a": 7.075, "c": 7.373}, "sites": [["Cs", "1a", 0, 0, 0], ["Sr", "1d", "1/3", "2/3", 0.5], ["As", "1f", "2/3", "1/3", 0.5], ["Cl", "6l", 0.3884, 0.0392, 0.7006]], "relaxed_in": "r²SCAN+rVV10", "starting_structure": "a calculated one from the Alexandria database"}, "ground_state": {"method": "r²SCAN+rVV10", "program": "dft", "energy_above_hull_meV_per_atom": 118, "magnetic_order": "none"}, "notes_on_the_results": {"notes": ["Without the coupling, neither edge is a threefold level that lies clear of the other bands, so no split-off energy is given.", "Spins at the valence edge: the band's two branches lie within 1 meV of each other. Near A they have no splitting that is linear in k, or one with a coefficient under 0.05 eV Å. The fit gives about 0.016, which is too small to be resolved here.", "Spins at the conduction edge: the band's two branches lie 165 meV apart, with their spins along [0 0 1]. The edge is a valley away from the k-points at which time reversal makes them meet, so it has no linear coefficient. Of such points the band comes nearest to the edge at L, 159 meV higher, near which its branches part by 2αk, with α of 0.44 eV Å along [0 3 −1], 0.11 along [2 1 0], and next to nothing at right angles to both."]}, "run_times": {"this_property": ["r²SCAN single point, 2 runs (9 atoms): 8 s (48 k-points) and 31 s (150 k-points) on 4 vCPUs (Intel Xeon).", "r²SCAN single point with band energies, 2 runs (9 atoms, 48 k-points): 10 s (bands at 11 k-points) and 33 s (bands at 34 k-points) on 4 vCPUs (Intel Xeon).", "r²SCAN+SOC single point with band energies (9 atoms, 48 k-points, with a search for the band edges over many further k-points): 35 s on 16 vCPUs (Intel Xeon).", "Together these used 15 vCPU-minutes."]}}